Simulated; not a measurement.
{"material": "amorphous Hf₅₃Zr₄₇ oxynitride with 13% N", "nominal_atomic_percent": {"Hf": 18.42, "N": 8.48, "O": 56.77, "Zr": 16.33}, "how_its_cells_were_made": "The learned potential PET-MAD-S 1.6 cooled 6 melts of about 99 atoms (starting temperature 4300 to 4500 K) at 95 to 290 K/ps, with its pressure corrected to DFT's, to 45% of their starting temperature, and then to 300 K in a few ps. VASP, in r²SCAN+rVV10 without spin, then relaxed each glass's atoms and volume at 0 K. Springs kept the hot anions from pairing. So fast a quench leaves more disorder than a real glass has, and the composition may really crystallise or unmix.", "cell": "Number 6 of 6. One cell's values scatter about the glass's.", "atoms_in_the_cell": {"Hf": 18, "N": 8, "O": 56, "Zr": 16}, "structure": {"method": "A learned potential's quench, last relaxed in r²SCAN+rVV10 by our DFT code.", "cubic_cell_side_angstrom": 10.61, "positions_angstrom": {"Hf": [[2.19, 9.92, 5.63], [4.99, 7.89, 0.34], [4.86, 1.48, 4.18], [9.21, 2.87, 1.54], [6.96, 9.55, 4.2], [3.59, 1.9, 8.54], [4.96, 6.98, 3.79], [5.43, 0.64, 0.93], [3.06, 6.96, 6.2], [7.75, 5.61, 9.98], [0.11, 7.08, 7.29], [2.58, 4.19, 4.27], [8.36, 7.73, 1.99], [10.56, 2.53, 4.38], [3.32, 5.14, 8.85], [2.52, 2.33, 1.44], [8.84, 4.26, 7.19], [8.07, 9.25, 9.3]], "N": [[3.16, 8.81, 7.17], [10.01, 2.7, 8.03], [8.4, 0.35, 8.02], [3.36, 8.3, 4.47], [3.99, 5.55, 5.0], [8.63, 3.77, 10.32], [3.92, 7.22, 2.03], [0.74, 0.18, 9.59]], "O": [[9.45, 8.98, 0.3], [6.26, 2.81, 5.06], [0.78, 4.26, 5.16], [0.92, 7.95, 9.0], [8.98, 7.86, 8.11], [8.44, 6.28, 3.46], [1.91, 5.96, 7.61], [8.78, 3.15, 5.45], [5.91, 8.1, 5.5], [5.99, 5.48, 0.25], [4.52, 6.06, 7.46], [10.04, 5.43, 8.52], [4.5, 2.03, 2.22], [1.58, 5.57, 2.98], [9.98, 1.38, 2.8], [6.48, 8.08, 2.84], [9.67, 4.1, 3.16], [5.8, 0.13, 5.57], [1.68, 8.71, 0.78], [7.33, 3.16, 2.33], [3.6, 4.2, 2.49], [3.78, 2.9, 5.35], [6.85, 10.6, 10.29], [8.48, 8.52, 5.39], [5.33, 0.95, 7.9], [3.3, 0.31, 4.25], [6.15, 0.34, 2.93], [0.66, 2.93, 0.77], [1.75, 2.58, 3.34], [6.58, 8.46, 8.06], [9.06, 1.21, 0.35], [9.12, 6.35, 0.59], [0.3, 9.32, 6.59], [1.25, 5.57, 10.55], [2.11, 3.36, 8.8], [7.07, 7.84, 0.1], [10.46, 7.43, 2.4], [7.44, 5.61, 8.04], [7.26, 3.0, 7.72], [1.05, 7.06, 5.44], [8.29, 0.5, 4.95], [5.96, 5.2, 3.04], [3.63, 4.09, 0.16], [3.63, 1.27, 10.43], [3.61, 6.72, 10.09], [2.42, 0.59, 7.51], [4.52, 3.62, 8.06], [4.4, 9.61, 1.38], [9.35, 5.99, 6.06], [1.91, 0.47, 1.72], [4.37, 9.27, 9.45], [0.4, 0.96, 5.59], [6.1, 2.45, 0.07], [6.82, 5.38, 5.63], [1.06, 9.54, 3.86], [8.72, 9.43, 3.0]], "Zr": [[2.8, 5.68, 1.32], [2.78, 9.15, 2.65], [0.25, 7.34, 0.24], [5.49, 3.94, 1.45], [10.53, 0.75, 7.77], [9.9, 9.86, 4.73], [7.27, 1.43, 6.4], [7.63, 4.41, 3.95], [2.29, 9.4, 9.15], [7.73, 1.93, 9.51], [5.07, 9.56, 7.41], [7.49, 7.19, 6.6], [10.5, 6.07, 3.98], [5.15, 4.34, 6.25], [0.07, 0.04, 0.9], [0.26, 3.84, 9.51]]}}, "density": {"method": "The volume that VASP's r²SCAN+rVV10 gave after the learned potential's quench.", "known_error": "It was 4% from the measured density (root mean square) in 45 oxide glasses and dense films.", "g_per_cm3": 7.9}, "thermal_conductivity": {"method": "Calculated by the harmonic theory of Allen and Feldman, in r²SCAN+rVV10 without spin, by our plane-wave PAW DFT code. That relaxed the cell's atoms again at its volume, to 0.003 eV/Å, and found its force constants by perturbation theory, at 500 eV and Γ. They were interpolated to 4×4×4 wavevectors, with the long-ranged forces of the Born charges. A mode's diffusivity sums its couplings to the others by the heat flux, and we gave that sum's delta function a Gaussian's standard deviation of 1.2 meV, which is four spacings of the lower half of the modes. The modes have Bose–Einstein statistics, and the structure is frozen at every temperature. Anharmonicity, the long free paths of sound waves, any electrons' heat and a film's interfaces are left out.", "known_error": "It usually reads low, and it failed its check on films. For about 55 bulk oxide glasses at room temperature, it gave a median 0.8 of the measured value, and 0.65 to 1.1 for eight in ten. About a quarter of those were measured as diffusivities, which we multiplied by our own heat capacities. For 19 oxide and nitride films the median was 0.8 too, but that range was 0.5 to 1.6, and it predicted the changes between one laboratory's films no better than assuming none. In–Zn and In–Ga–Zn oxides read 0.45 to 0.75, and no oxide of Hf or Zr could be checked. Other temperatures are nearly unchecked, and the cold values can be much lower still, as Si₃N₄'s was at 100 K.", "at_300_k_w_per_m_k": 0.94, "along_x_y_and_z_at_300_k_w_per_m_k": [0.971, 0.918, 0.931], "by_temperature_w_per_m_k": {"100 K": 0.451, "150 K": 0.635, "200 K": 0.772, "250 K": 0.87, "300 K": 0.94, "400 K": 1.03, "500 K": 1.08, "600 K": 1.1}}, "dielectric_response": {"method": "Perturbation theory in r²SCAN+rVV10 by our DFT code, on a shifted 2×2×2 mesh, with the ions' part from the harmonic modes at Γ. One soft mode can dominate that part in a cell.", "known_error": "These weren't themselves checked against measurements. In 356 oxide cells both constants were a median 2% above those of a method in VASP, whose static constant erred by about 25% against measured oxides. That one was 1.6 to 1.8 times too high for five of nine films with much La or Zr, and only 0.4 to 0.6 of the four highest measured constants, those of Nb₂O₅, SrTa₂O₆, LaLuO₃ and a bismuth borate.", "electronic_dielectric_constant": 5.12, "static_dielectric_constant": 26.5, "mean_born_charges_e": {"Hf": 5.08, "N": -3.26, "O": -2.63, "Zr": 5.12}}, "notes_on_the_results": {"remarks": ["1 of the 6 melts showed Bragg peaks at first, and ended amorphous only when cooled again, faster."]}, "run_times": ["r²SCAN+rVV10 relaxation, perturbation theory with a field and Allen–Feldman sums in our DFT code (98 atoms): 671 s on 16 vCPUs (AMD EPYC)."]}